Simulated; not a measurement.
{"formula": "SrAu3In3", "space_group": "Pmmn", "property": "phonon-limited electrical resistivity", "method": {"name": "Harmonic phonons and their coupling to the electrons by linear response in PBEsol, with spin–orbit coupling, and then the Boltzmann equation, whose result our own script scales to the converged plasma energy", "program": "dft", "known_error": "In our tests on 16 heavy metals it gave 0.6 to 1.3 times the measured resistivities, and typically 0.85 times."}, "notes": ["The mesh of phonons stands for a supercell 12 Å wide. The electrons' smearing of 0.4 eV, with which the phonons were calculated, can hide a weak charge-density wave. For the sums over the Fermi surface, the phonons and their coupling were interpolated onto a much denser mesh.", "The resistivity that is given without an axis is the inverse of the conductivity's mean over directions, the mean free path is a mean too, and the plasma energy a root mean square.", "In our tests on 19 superconductors, which were without spin–orbit coupling, λ in PBEsol missed the value inferred from experiment by a factor of 1.4 on average.", "It's in PBEsol since we don't run r²SCAN's linear response with spin–orbit coupling."], "caution": "Some of these results are doubtful; see the notes after them.", "structure": {"origin_choice": 2, "cell": {"a": 4.571, "b": 7.834, "c": 9.17}, "sites": [["Sr", "2a", 0.25, 0.25, 0.2276], ["Au", "2b", 0.25, 0.75, 0.4515], ["Au", "4e", 0.25, 0.0207, 0.9101], ["In", "2b", 0.25, 0.75, 0.131], ["In", "4e", 0.25, 0.0528, 0.6146]], "relaxed_in": "r²SCAN", "starting_structure": "a calculated one from the Materials Project"}, "values": {"resistivity_300K_microohm_cm": 25, "resistivity_by_axis_300K_microohm_cm": {"a": 19, "b": 29, "c": 34}, "resistivity_rise_300K_percent_per_K": 0.34, "resistivity_77K_microohm_cm": 5.6, "resistivity_of_8nm_wire_along_best_of_three_axes_300K_microohm_cm": 33, "current_weighted_mean_free_path_300K_nm": 7.9, "drude_lifetime_300K_fs": 10, "electronic_thermal_conductivity_by_wiedemann_franz_300K_W_per_m_K": 29, "plasma_energy_eV": 4.4, "plasma_energy_by_axis_eV": {"a": 5.1, "b": 4.1, "c": 3.8}, "root_mean_square_fermi_speed_1e6_m_per_s": 0.68, "states_of_both_spins_at_fermi_level_per_eV_per_atom": 0.36, "electron_phonon_coupling_lambda": 0.41, "transport_electron_phonon_coupling": 0.41, "phonon_energy_below_which_half_of_the_transport_coupling_lies_meV": 6.7, "phonon_energy_below_which_half_of_the_resistivity_at_77K_lies_meV": 6.2}, "ground_state": {"method": "r²SCAN", "program": "dft", "energy_above_hull_meV_per_atom": 0, "magnetic_order": "none"}, "notes_on_the_results": {"notes": ["The values aren't for the structure given, but for the one to which it relaxes again in PBEsol without spin–orbit coupling, where its volume is 2.3% smaller.", "In μΩ cm, the resistivity is 1207 times the transport coupling, λ_tr, over the square of the plasma energy in eV, times 0.99 for how fully 300 K excites the phonons, and times 1.00 for the rest: the current favours the states that scatter least, and the bands change within kT of the Fermi level. The rise with temperature and the value at 77 K are by Ziman's formula, which at 77 K lay 10 to 80% above the full Boltzmann equation in our tests.", "The wire is a square one along a, the best of three directions at right angles, whose walls scatter every electron diffusely. Wires in other directions may differ: in our two tests on cubic metals, they gave up to 7% more in NiAl, and about twice as much in ReO₃.", "The mean free path isn't scaled to the converged plasma energy, and its convergence with the mesh for the Fermi surface wasn't checked. With an eighth of the points on the mesh for the Fermi surface, the resistivity comes out within 1%, and the wire's differs by under 1%. The full mesh's density of states is within 3% of the converged one. The phonons' own mesh wasn't refined. At q = (0, 0, 0.5), q = (0, 0.5, 0), q = (0, 0.5, 0.5), q = (0.5, 0, 0.5), q = (0.5, 0.5, 0) and q = (0.5, 0.5, 0.5) in the reciprocal axes of the cell that is given, where a distortion would double the primitive cell, the phonons are merely interpolated, so an instability there could be missed."]}, "run_times": {"this_property": ["PBEsol single point, 2 runs (14 atoms): 16 s (45 k-points) and 40 s (280 k-points) on 4 vCPUs (Intel Xeon).", "PBEsol relaxation (14 atoms, 108 k-points, 5 steps): 13 s on 16 vCPUs (Intel Xeon).", "PBEsol+SOC DFPT electron–phonon coupling with its ground state, Boltzmann resistivity and Eliashberg equations (14 atoms, 108 k-points, 4-point q-mesh, 2,048-point fine k- and q-mesh): 8.4 h on 60 vCPUs (Intel Xeon).", "Together these used 502 vCPU-hours."]}}